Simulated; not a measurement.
{"formula": "ScZr2Rh", "space_group": "Immm", "property": "plasma frequency and Fermi velocity", "method": {"name": "r²SCAN", "program": "The DFT code and BoltzTraP2 26.3.1", "known_error": "In our tests on 28 metals, its plasma frequencies missed the measured ones by 13% in the median and were mostly too high, most of all in the magnets Fe and FeSn, at 1.7 and 2.6 times the measured."}, "notes": ["BoltzTraP2 interpolated the bands from 1173 irreducible k-points. The sums over the Fermi surface are at 300 K, without spin–orbit coupling. The plasma frequency is Drude's, unscreened. All electrons are taken to have one mean free path λ, which isn't calculated. Correlations that make electrons heavier are left out."], "structure": {"cell": {"a": 3.39, "b": 4.874, "c": 9.846}, "sites": [["Sc", "2a", 0, 0, 0], ["Zr", "4j", 0.5, 0, 0.2836], ["Rh", "2c", 0.5, 0.5, 0]], "relaxed_in": "r²SCAN", "starting_structure": "a calculated one from the Alexandria database"}, "values": {"plasma_frequency_eV": 4.17, "rms_fermi_velocity_1e5_m_per_s": 4.09, "resistivity_times_mean_free_path_1e-16_ohm_m2": 12.4, "lowest_plasma_frequency_eV": 3.36, "highest_plasma_frequency_eV": 5.14, "resistivity_times_mean_free_path_along_best_axis_1e-16_ohm_m2": 8.58, "resistivity_times_mean_free_path_along_worst_axis_1e-16_ohm_m2": 19.7}, "ground_state": {"method": "r²SCAN", "program": "dft", "energy_above_hull_meV_per_atom": 80, "magnetic_order": "none"}, "notes_on_the_results": {"notes": ["The plasma frequency is 5.14 eV along a, 3.80 along b and 3.36 along c, with a root mean square of 4.17. On their own k-mesh, these sums have 0.81 states per eV and atom at the Fermi level.", "The resistivity times λ is 8.58 × 10⁻¹⁶ Ω m² along a, 13.5 along b and 19.7 along c, with a harmonic mean of 12.4."]}, "run_times": {"this_property": ["r²SCAN single point with band energies, 4 runs (4 atoms, 540 k-points): from 13 s (bands at 159 k-points) to 23 s (bands at 320 k-points) on 4 vCPUs (Intel Xeon), summing to 73 s.", "r²SCAN single point with band energies (4 atoms, 540 k-points, bands at 1,173 k-points): 12 s on 16 vCPUs (Intel Xeon).", "BoltzTraP2, band interpolation and Boltzmann transport, 3 runs (4 atoms, 5 bands): from 5 s (159 irreducible k-points) to 9 s (1,173 irreducible k-points) on 4 vCPUs (Intel Xeon), summing to 19 s.", "Together these used 9.3 vCPU-minutes."]}}